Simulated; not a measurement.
{"formula": "Ba2Si", "space_group": "Pnma", "property": "electronic permittivity and Born charges", "method": {"name": "HSE06 perturbation theory, with the ions held, on the structure from r²SCAN", "program": "dft", "known_error": "In our tests of HSE06 on 19 crystals without moments, the electronic permittivity was typically 2% from the measured one, and at worst 35% too low."}, "notes": ["The structure's stability wasn't tested in HSE06."], "caution": "Some of these results are doubtful; see the notes after them.", "structure": {"cell": {"a": 8.465, "b": 5.411, "c": 10.121}, "sites": [["Ba", "4c", 0.0189, 0.25, 0.1715], ["Ba", "4c", 0.1464, 0.25, 0.5835], ["Si", "4c", 0.2492, 0.25, 0.9003]], "relaxed_in": "r²SCAN", "starting_structure": "a calculated one from the Materials Project"}, "values": {"electronic_permittivity": null, "refractive_index": null, "principal_refractive_indices": null, "birefringence": null, "reflectance_below_the_gap": null, "electronic_polarisability_Å3_per_formula_unit": null, "electronic_permittivity_tensor": null, "born_charges_e": null}, "ground_state": {"method": "r²SCAN", "program": "dft", "energy_above_hull_meV_per_atom": 0, "magnetic_order": "none"}, "notes_on_the_results": {"notes": ["The numbers that follow are only as calculated, and are too unsure to count as results. The response to a field didn't converge with the k-points of our usual mesh, and no finer one was run.", "Electronic permittivity ε∞, with the ions held: 14.78 along a, 12.96 along b and 13.23 along c, with a mean of 13.66. Well below the gap and above the vibrations, the mean gives a refractive index of 3.695, and the birefringence is 0.245.", "Born charges in e, as means over directions: Ba1 +2.51 (principal values +2.19, +2.47 and +2.87), Ba2 +1.79, Si −4.30.", "Where the gap without exact exchange is narrow or closed, as it is here, HSE06's electronic permittivity can be far off.", "The remaining notes are on the crystal's structure and ground state.", "In r²SCAN, a gap as narrow as this crystal's is often half the real one, or less."]}, "run_times": {"this_property": ["HSE06 single point (12 atoms, 24 k-points): 27 s on 16 vCPUs (AMD EPYC).", "HSE06 DFPT permittivity and Born charges with their ground state (12 atoms, 24 k-points): 22 min on 32 vCPUs (AMD EPYC).", "Together these used 12 vCPU-hours."]}}